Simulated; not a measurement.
{"formula": "Fr2NbF6", "space_group": "C2/m", "property": "refractive index and optical absorption", "method": {"name": "r²SCAN by independent particles, moved to HSE06's gap, without excitons, local fields, phonons or spin–orbit coupling", "program": "dft", "known_error": "We have no test on magnets, and in our tests on 54 other crystals with direct gaps over 1.2 eV, it missed the refractive index measured below the gap by 3% on average."}, "notes": ["Spin–orbit coupling, which is left out, may change the gap and this spectrum.", "The onsets share the error of HSE06's gap. In our one test on a magnet of a 4d or 5d metal HSE06's gap was about 2 eV wider than the measured one, and in 44 magnetic insulators of 3d metals it missed by 0.7 eV on average.", "Coordinates of k are in the reciprocal axes of the conventional cell.", "The remaining notes are on the crystal's structure and ground state.", "Nearly all the compounds of Fr from which the hull is built are copies of like elements' compounds, so a missing competing phase is likelier than usual.", "r²SCAN can choose the wrong magnetic order, or give one to a crystal that really has none."], "caution": "Some of these results are doubtful; see the notes after them.", "values": {"refractive_index_at_long_wavelengths": 1.57, "electronic_permittivity": 2.46, "refractive_index_at_589_nm": 1.59, "refractive_index_at_589_nm_by_polarisation": {"nearly perpendicular to the ab plane": 1.57, "along b": 1.59, "at 7° from a": 1.6}, "birefringence_at_long_wavelengths": 0.022, "birefringence_at_589_nm": 0.029, "abbe_number": null, "onset_of_direct_absorption_at_1_per_μm_eV": 2.37, "onset_above_band_gap_eV": 0.04, "onset_of_direct_absorption_at_10_per_μm_eV": 8.05, "direct_absorption_at_589_nm_per_μm": 0, "efficiency_of_an_ideal_solar_cell_0.5_μm_thick_by_direct_absorption_percent": 2.1}, "structure": {"cell": {"a": 11.002, "b": 6.554, "c": 5.09, "beta": 90.78}, "sites": [["Fr", "4i", 0.3343, 0, 0.2987], ["Nb", "2a", 0, 0, 0], ["F", "4i", 0.1394, 0, 0.7665], ["F", "8j", 0.075, 0.227, 0.2119]], "relaxed_in": "r²SCAN", "starting_structure": "a guess, made by putting other elements into another crystal's structure, with its cell estimated from like compounds, by learned potentials and a fit to DFT's volumes"}, "ground_state": {"method": "r²SCAN", "program": "dft", "energy_above_hull_meV_per_atom": 0, "magnetic_order": "ferromagnetic", "kind_of_order_is_decided_in_this_method": false}, "notes_on_the_results": {"notes": ["Every transition is moved up by 1.53 eV, which makes the least direct gap 2.34 eV, as in HSE06. That is also its band gap, to within 0.02 eV.", "The transition across r²SCAN's least direct gap, at the zone-boundary point k = (0.5, 0.5, 0), is forbidden or nearly so: its Kane energy 2|p|²/m is under 0.01 eV. No transition at that point up to 3.0 eV higher has a mean Kane energy of 1 eV.", "Some polarisation reaches 1 per μm at 2.36 eV, but from 2.46 to 6.06 eV none does, and only at 7.75 eV do they all. The first polarisation lies along a and the last at 33° from c, 56° apart. In between, the strongest absorption falls back to 0.00 per μm, at 2.65 eV.", "Up to 9 eV, the mean ε₂, smoothed by 0.1 eV, has a peak of 1.8 at 8.7 eV.", "The mean index doesn't rise from 656 nm to 486, where it is 1.58 and 1.57, so it has no Abbe number.", "Sunlight (AM1.5G) offers 8.5 mA/cm² above the band gap of 2.33 eV, of which a film 500 nm thick on a mirror, with no reflection at its front, absorbs 1.1. With only the radiative loss of a perfect absorber with that gap, a film's efficiency would be 2.1%. That is as uncertain as the absorption near the edge.", "The shift exceeds the gap that it corrects, so the strength of the absorption near the edge is uncertain. Where that absorption is strong, the index is uncertain too, even at long wavelengths. In a magnet one shift for all transitions is crude, and those within an ion's own shell, which colour many such crystals, are missing.", "A weaker band lies below the main absorption, and the onset at 1 per μm may be either's.", "The remaining notes are on the crystal's structure and ground state.", "The crystal's relaxation began in space group P-3m1 with 9 atoms in the primitive cell, and didn't keep that symmetry.", "The magnetic order is undecided, since the lowest states are too close to rank with confidence.", "Without a U, the gap in r²SCAN of a compound with moments on an open d shell can be several times too narrow."]}, "run_times": {"this_property": ["HSE06 single point with band energies (9 atoms, 50 k-points, bands at 5 k-points, spin-polarised): 54 s on 16 vCPUs (Intel Xeon).", "r²SCAN single point with independent-particle optics, 2 runs (9 atoms, 216 k-points, spin-polarised): 18 s (1 k-point for the optics, 19 empty bands) and 3.5 min (41 empty bands, k·p interpolation between the k-points) on 16 vCPUs.", "Together these used 75 vCPU-minutes."]}}